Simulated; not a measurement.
{"formula": "Ca2ZrTiO6", "space_group": "P2_1/c", "property": "spin–orbit splittings at the band edges", "method": {"name": "r²SCAN with spin–orbit coupling", "program": "dft", "known_error": "In our tests on 11 semiconductors with no atom heavier than tellurium, r²SCAN's split-off energies were typically 5% under the measured ones (in Carrier and Wei, arXiv:cond-mat/0403409), while its gaps are usually too narrow, and its spin splittings have had only one test against measurement (Sakano et al., arXiv:1205.3005)."}, "notes": ["The bands, and so the gap, were made self-consistent with spin–orbit coupling, with no atom moved.", "The crystal has an inversion, which with time reversal keeps every level twofold, so no band's spins are split.", "The remaining notes are on the crystal's structure and ground state.", "In a wide-gap oxide of Ti, V, Nb, Ta, Mo or W, the gap in r²SCAN is typically 0 to 15% below the measured edge of absorption, by our tests."], "caution": "Some of these results are doubtful; see the notes after them.", "values": {"r²SCAN_gap_without_the_coupling_eV": 3.44, "r²SCAN_gap_with_the_coupling_eV": 3.43, "valence_top_at": "Γ", "conduction_bottom_at": "Γ", "valence_spin_splitting_meV": 0, "valence_spin_splitting_coefficient_α_eV_Å": 0, "conduction_spin_splitting_meV": 0, "conduction_spin_splitting_coefficient_α_eV_Å": 0}, "structure": {"cell": {"a": 5.47, "b": 5.62, "c": 9.523, "beta": 124.81}, "sites": [["Ca", "4e", 0.2623, 0.0491, 0.7501], ["Zr", "2a", 0, 0, 0], ["Ti", "2d", 0.5, 0, 0.5], ["O", "4e", 0.1645, 0.0303, 0.2582], ["O", "4e", 0.2601, 0.6975, 0.0487], ["O", "4e", 0.3556, 0.2119, 0.0503]], "relaxed_in": "r²SCAN", "starting_structure": "a calculated one from the Alexandria database"}, "ground_state": {"method": "r²SCAN", "program": "dft", "energy_above_hull_meV_per_atom": 13, "magnetic_order": "none"}, "notes_on_the_results": {"notes": ["Without the coupling, the valence edge at Γ has three levels within 95 meV. With it, the second pair of levels there lies 37 meV lower than the first, and the third 115 meV lower. The closest fit to one threefold level has a split-off energy of 56 meV. That doesn't count as a value, since without the coupling another level lies only 22 meV beyond them, and may be among those pairs.", "Without the coupling, the conduction edge isn't a threefold level that lies clear of the other bands, so it gets no split-off energy."]}, "run_times": {"this_property": ["r²SCAN+SOC single point with band energies (20 atoms, 36 k-points, with a search for the band edges over many further k-points): 15 s on 16 vCPUs (AMD EPYC)."]}}